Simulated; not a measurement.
{"formula": "Mg30MnVO32", "space_group": "P4/mmm", "property": "band gap", "method": {"name": "HSE06, without phonons or spin–orbit coupling", "program": "dft", "known_error": "In our tests on 44 magnetic insulators of 3d metals, HSE06 missed the measured gap, mostly an edge of absorption, by 0.7 eV on average, and was usually too wide."}, "notes": ["Whether the gap is direct is left open, since the calculated cell is nearly 32 copies of a smaller one, whose bands it folds together.", "Excitations within a partly filled d shell can absorb light far below this gap.", "The remaining notes are on the crystal's structure and ground state.", "r²SCAN+U can choose the wrong magnetic order, or give one to a crystal that really has none."], "caution": "The crystal's structure or ground state is in some doubt; see the notes after the results.", "values": {"band_gap_eV": 3.15, "gap_type": null, "least_direct_gap_eV": null, "sizes_of_the_largest_moments_within_atomic_spheres_μB": {"Mn": 4.17, "V": 2.18}}, "structure": {"cell": {"a": 8.437, "c": 8.438}, "sites": [["Mg", "1a", 0, 0, 0], ["Mg", "1b", 0, 0, 0.5], ["Mg", "2e", 0, 0.5, 0.5], ["Mg", "2f", 0, 0.5, 0], ["Mg", "4j", 0.249, 0.249, 0], ["Mg", "4k", 0.2495, 0.2495, 0.5], ["Mg", "8s", 0.2499, 0, 0.2501], ["Mg", "8t", 0.2485, 0.5, 0.2503], ["Mn", "1c", 0.5, 0.5, 0], ["V", "1d", 0.5, 0.5, 0.5], ["O", "2g", 0, 0, 0.2502], ["O", "2h", 0.5, 0.5, 0.2512], ["O", "4i", 0, 0.5, 0.2506], ["O", "4l", 0.2489, 0, 0], ["O", "4m", 0.2494, 0, 0.5], ["O", "4n", 0.2426, 0.5, 0], ["O", "4o", 0.2451, 0.5, 0.5], ["O", "8r", 0.2503, 0.2503, 0.25]], "relaxed_in": "r²SCAN+U (U = 1.7 eV on Mn and 1 eV on V)", "starting_structure": "a calculated one from the Materials Project"}, "ground_state": {"method": "r²SCAN+U", "program": "dft", "energy_above_hull_meV_per_atom": 10, "band_gap_eV": 2.47, "magnetic_order": "ferrimagnetic", "kind_of_order_is_decided_in_this_method": false}, "notes_on_the_results": {"notes": ["The remaining notes are on the crystal's structure and ground state.", "The lowest calculated mixture of competing phases rests on the fitted energy of Mn, with which that metal's compounds are usually off by 0.1 eV for each of its atoms, and seldom by over 0.3. Alloys and other metal-rich compounds of Mn are left out in r²SCAN+U, and one of them might lower the mixture.", "The magnetic order is undecided, since the lowest states are too close to rank with confidence."]}, "run_times": {"this_property": ["HSE06 single point with band energies (64 atoms, 8 k-points, bands at 3 k-points, spin-polarised): 81 s on 32 vCPUs (Intel Xeon)."]}}